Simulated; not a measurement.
{"material": "amorphous Ti₀.₆Pr₀.₄O₁.₈ on GaN", "family": "amorphous insulators on GaN and silicon carbide", "design": {"channel": "GaN", "host": "Ti", "guest": "Pr", "share": 0.4, "nitrogen": 0}, "what": "one cell of amorphous Ti₀.₆Pr₀.₄O₁.₈", "formula": "Pr14Ti21O63", "method": "Quenched from the melt with the learned potential PET-MAD, which also gave the vibrations, and relaxed with its cell in r²SCAN (our DFT code). The gap with vibrations is from one snapshot, so its difference from the gap at rest is noisy. A gap is at Γ. It passes over one filled level for every 20 anions, and up to as many empty ones that are spread over fewer than ten atoms. The optical permittivity is from r²SCAN in VASP.", "check_against_measurements": {"summary": "Barriers for holes were compared with 18 photoemission values from three groups, mostly of simple oxides on GaN. A change of insulator within one group's values was 0.63 eV off, against 1.03 eV for predicting no change, but among the metal oxides alone it was hardly better than predicting no change. Barriers for electrons failed the same check (1.6 eV off, no better than no change), and oxynitrides, the interface's own dipole and the other properties are unchecked.", "properties": {"barrier for holes": {"bar": "missed, with an error in a change of 0.63 eV, where 0.5 was allowed and predicting no change gives 1.03", "least_change_taken_as_resolved": "0.65 eV"}}, "failed": {"barrier for electrons": "an error in a change of 1.63 eV, against a bar of 0.50 and 1.60 for predicting no change"}}, "known_limit": "Against 12 measured cases on GaN and SiC, ten of this method's conduction edges were within about 0.8 eV, as often high as low. MgO's was about 3 eV too low, and that of an oxide of Al and Ti 1.5 eV too high. So a change in the barrier for electrons between insulators was no better than predicting none. Where our DFT code holds a lanthanide's 4f shell in the core, it uses pslibrary's PAW files with an added f projector. That projector was set by agreement with VASP, so a repeat in VASP isn't wholly independent.", "caveats": ["The learned potential treated Pr as La. DFT has Pr with its 4f shell in the core, so the edges leave out any 4f levels.", "By our own rule, a cell is partly crystallised if its cations' strongest Bragg peak is over half a perfect crystal's. Glassy ones have 0.15 to 0.4 of it, and some lie between.", "The hybrid's gaps of these glasses can miss those of real films by about 2 eV either way. Silica's is 9.9 eV against a measured 8.9 (Afanas'ev and Stesmans, 2000), and MgO's barriers on GaN are 2.3 eV for holes and 0.1 for electrons, against a measured 1.2 and 2.8 (Supardan and colleagues, 2019)."], "quench_ps": 15.0, "partly_crystallised": false, "density_g_cm3": 4.929, "optical_permittivity_zz": 4.497, "gap_ev": {"r2scan": 3.374, "hse06": 4.583, "dielectric_dependent_pbe0": 5.086, "dielectric_dependent_pbe0_with_vibrations": 5.095}, "cations": {"Pr": {"anions_around": 7.786, "median_bond_angstrom": 2.497}, "Ti": {"anions_around": 5.286, "median_bond_angstrom": 1.901}}, "largest_force_left_ev_angstrom": 0.133, "structure_from_learned_potential": {"lattice_angstrom": [[11.173, 0.0, 0.0], [0.0, 11.173, 0.0], [0.0, 0.0, 11.173]], "sites_fractional": [["O", 0.7696, 0.9741, 0.7374], ["Pr", 0.6368, 0.8814, 0.4073], ["Pr", 0.6663, 0.6687, 0.1972], ["O", 0.4663, 0.9941, 0.7551], ["Ti", 0.182, 0.8339, 0.6001], ["Ti", 0.183, 0.8896, 0.0725], ["O", 0.4051, 0.1753, 0.5995], ["O", 0.7018, 0.6788, 0.4214], ["Ti", 0.5415, 0.1972, 0.4846], ["O", 0.4719, 0.5901, 0.5701], ["O", 0.2476, 0.2948, 0.4155], ["O", 0.0259, 0.869, 0.6523], ["O", 0.7122, 0.515, 0.5896], ["O", 0.492, 0.1961, 0.3326], ["Ti", 0.9873, 0.3309, 0.8978], ["Ti", 0.0148, 0.8586, 0.8261], ["O", 0.6555, 0.1952, 0.6571], ["O", 0.2618, 0.0364, 0.0674], ["O", 0.5933, 0.397, 0.1345], ["Pr", 0.8585, 0.6055, 0.9365], ["O", 0.8689, 0.6194, 0.1555], ["Ti", 0.7644, 0.0647, 0.6043], ["O", 0.1996, 0.4514, 0.6174], ["O", 0.0912, 0.0871, 0.4915], ["O", 0.9456, 0.4526, 0.7843], ["O", 0.083, 0.6113, 0.0263], ["O", 0.5456, 0.0286, 0.5141], ["O", 0.8704, 0.2557, 0.2165], ["O", 0.1149, 0.6316, 0.2893], ["Ti", 0.0694, 0.0942, 0.6609], ["O", 0.7157, 0.1953, 0.4426], ["Ti", 0.0381, 0.2636, 0.1599], ["O", 0.2941, 0.7788, 0.1103], ["Ti", 0.4593, 0.7342, 0.6499], ["O", 0.4431, 0.7284, 0.8089], ["O", 0.4998, 0.3766, 0.482], ["O", 0.2952, 0.2323, 0.8628], ["Ti", 0.0812, 0.5674, 0.7082], ["Pr", 0.5057, 0.2035, 0.811], ["O", 0.0892, 0.2384, 0.0013], ["O", 0.442, 0.1924, 0.044], ["Ti", 0.2789, 0.1968, 0.0278], ["Pr", 0.2749, 0.6421, 0.9318], ["O", 0.9108, 0.3952, 0.0179], ["Ti", 0.3736, 0.4583, 0.5547], ["Ti", 0.2388, 0.3471, 0.7555], ["O", 0.1646, 0.4589, 0.8461], ["Pr", 0.6242, 0.8519, 0.8527], ["O", 0.8671, 0.2242, 0.8596], ["O", 0.1506, 0.841, 0.9159], ["Ti", 0.8058, 0.3056, 0.3607], ["Ti", 0.758, 0.9558, 0.1215], ["O", 0.6591, 0.0633, 0.1876], ["O", 0.0113, 0.0313, 0.8119], ["O", 0.6236, 0.3578, 0.8954], ["O", 0.6824, 0.07, 0.9248], ["Ti", 0.3963, 0.0122, 0.6164], ["Pr", 0.8182, 0.7107, 0.6129], ["O", 0.0517, 0.4135, 0.2206], ["Ti", 0.0259, 0.5758, 0.1684], ["O", 0.1476, 0.8161, 0.4475], ["O", 0.3948, 0.5, 0.0235], ["Ti", 0.5526, 0.4681, 0.9965], ["O", 0.658, 0.8432, 0.0611], ["Pr", 0.315, 0.7244, 0.3273], ["O", 0.3933, 0.3925, 0.7153], ["Ti", 0.8479, 0.051, 0.8849], ["Pr", 0.4134, 0.3845, 0.2625], ["O", 0.7463, 0.6954, 0.7919], ["Pr", 0.4464, 0.028, 0.1968], ["Pr", 0.9893, 0.9395, 0.3555], ["Pr", 0.8089, 0.3473, 0.6569], ["O", 0.6438, 0.601, 0.9994], ["O", 0.0709, 0.8814, 0.1798], ["O", 0.3043, 0.5236, 0.4157], ["O", 0.2985, 0.0317, 0.3469], ["Pr", 0.1003, 0.4592, 0.4278], ["O", 0.601, 0.7988, 0.6236], ["O", 0.1082, 0.2408, 0.7117], ["Ti", 0.1957, 0.1491, 0.3762], ["O", 0.2434, 0.2737, 0.1673], ["O", 0.3643, 0.8391, 0.5577], ["O", 0.7115, 0.4376, 0.3497], ["O", 0.8047, 0.8738, 0.2535], ["Pr", 0.7228, 0.2414, 0.0589], ["O", 0.872, 0.0638, 0.0503], ["O", 0.813, 0.9436, 0.4986], ["O", 0.5124, 0.575, 0.3149], ["O", 0.2253, 0.9957, 0.6567], ["O", 0.9973, 0.6865, 0.794], ["O", 0.881, 0.8715, 0.9174], ["O", 0.9163, 0.347, 0.4662], ["Ti", 0.6213, 0.5353, 0.4508], ["O", 0.2061, 0.6881, 0.6862], ["O", 0.9929, 0.5774, 0.5772], ["O", 0.489, 0.8348, 0.2761], ["O", 0.0705, 0.1391, 0.2618], ["O", 0.9026, 0.1418, 0.6254]]}, "structure_after_r2scan": {"lattice_angstrom": [[10.63, 0.138, 0.531], [0.138, 10.809, 0.311], [0.531, 0.311, 11.724]], "sites_fractional": [["O", 0.7565, 0.9646, 0.7433], ["Pr", 0.6044, 0.8971, 0.4183], ["Pr", 0.6396, 0.6643, 0.2015], ["O", 0.4607, 0.0005, 0.7916], ["Ti", 0.1961, 0.8294, 0.5798], ["Ti", 0.2039, 0.9091, 0.0475], ["O", 0.3861, 0.1938, 0.6344], ["O", 0.6879, 0.6901, 0.4277], ["Ti", 0.5369, 0.2155, 0.5026], ["O", 0.4818, 0.6152, 0.5505], ["O", 0.2221, 0.29, 0.4043], ["O", 0.0305, 0.8308, 0.6565], ["O", 0.7279, 0.5079, 0.5916], ["O", 0.4772, 0.1843, 0.3784], ["Ti", 0.9993, 0.3291, 0.8996], ["Ti", 0.0264, 0.8413, 0.8238], ["O", 0.6695, 0.2124, 0.6638], ["O", 0.2617, 0.066, 0.0515], ["O", 0.593, 0.3847, 0.1464], ["Pr", 0.8367, 0.5946, 0.9295], ["O", 0.8642, 0.6392, 0.1225], ["Ti", 0.7483, 0.0522, 0.6123], ["O", 0.1927, 0.4418, 0.6078], ["O", 0.1167, 0.0396, 0.4911], ["O", 0.9401, 0.4515, 0.7854], ["O", 0.1583, 0.6276, 0.1022], ["O", 0.5615, 0.0433, 0.5611], ["O", 0.8685, 0.2587, 0.2144], ["O", 0.0277, 0.663, 0.3209], ["Ti", 0.071, 0.0836, 0.6505], ["O", 0.7085, 0.212, 0.4378], ["Ti", 0.0528, 0.2724, 0.1761], ["O", 0.3507, 0.8292, 0.0689], ["Ti", 0.4461, 0.7345, 0.6587], ["O", 0.4281, 0.7139, 0.8142], ["O", 0.4946, 0.3983, 0.4809], ["O", 0.3062, 0.2347, 0.8622], ["Ti", 0.0819, 0.547, 0.7098], ["Pr", 0.5308, 0.2233, 0.8278], ["O", 0.0945, 0.2542, 0.0204], ["O", 0.4609, 0.202, 0.0419], ["Ti", 0.2964, 0.2373, 0.0272], ["Pr", 0.2556, 0.6131, 0.9191], ["O", 0.9021, 0.3978, 0.0082], ["Ti", 0.3589, 0.4978, 0.55], ["Ti", 0.2623, 0.3175, 0.7312], ["O", 0.1596, 0.4303, 0.8313], ["Pr", 0.6033, 0.829, 0.8683], ["O", 0.8824, 0.2161, 0.8634], ["O", 0.1578, 0.8407, 0.9151], ["Ti", 0.8071, 0.3208, 0.3526], ["Ti", 0.761, 0.9473, 0.1358], ["O", 0.6556, 0.0666, 0.1915], ["O", 0.0032, 0.0158, 0.7959], ["O", 0.6373, 0.3805, 0.9175], ["O", 0.6741, 0.0816, 0.9229], ["Ti", 0.3964, 0.0216, 0.6604], ["Pr", 0.8152, 0.7288, 0.6058], ["O", 0.0302, 0.4323, 0.2352], ["Ti", 0.0099, 0.5998, 0.1852], ["O", 0.1716, 0.8004, 0.4382], ["O", 0.373, 0.4405, 0.9898], ["Ti", 0.5356, 0.4708, 0.0228], ["O", 0.6457, 0.8569, 0.0734], ["Pr", 0.2926, 0.7213, 0.2595], ["O", 0.3955, 0.4191, 0.7007], ["Ti", 0.8411, 0.038, 0.8848], ["Pr", 0.4038, 0.3756, 0.2822], ["O", 0.745, 0.6912, 0.7851], ["Pr", 0.456, 0.9994, 0.1472], ["Pr", 0.996, 0.9107, 0.3514], ["Pr", 0.8484, 0.3324, 0.6544], ["O", 0.6188, 0.6201, 0.0029], ["O", 0.1176, 0.8713, 0.1816], ["O", 0.3023, 0.5391, 0.4052], ["O", 0.3109, 0.0307, 0.302], ["Pr", 0.0873, 0.4751, 0.4301], ["O", 0.5954, 0.8016, 0.6368], ["O", 0.1065, 0.2331, 0.6945], ["Ti", 0.197, 0.1329, 0.3673], ["O", 0.2381, 0.2875, 0.1753], ["O", 0.3815, 0.869, 0.5681], ["O", 0.7085, 0.4641, 0.3415], ["O", 0.8021, 0.8703, 0.2668], ["Pr", 0.7323, 0.2416, 0.0597], ["O", 0.8753, 0.0415, 0.0391], ["O", 0.8034, 0.9336, 0.5015], ["O", 0.4426, 0.5729, 0.1908], ["O", 0.2203, 0.9837, 0.6793], ["O", 0.0492, 0.658, 0.8291], ["O", 0.8778, 0.8477, 0.9097], ["O", 0.9177, 0.3438, 0.4563], ["Ti", 0.6375, 0.5368, 0.4774], ["O", 0.2469, 0.6715, 0.6499], ["O", 0.9861, 0.5747, 0.5922], ["O", 0.49, 0.8152, 0.2823], ["O", 0.0619, 0.1289, 0.2752], ["O", 0.905, 0.1243, 0.6108]]}, "run_times": ["r²SCAN and HSE06 on the channel's crystal in our DFT code (4 atoms): 11 s on 16 vCPUs (Intel Xeon).", "melt, quench and vibrations of the glass with PET-MAD, 6 runs (98 atoms): 2,115 to 2,864 s each on 4 vCPUs (AMD EPYC).", "r²SCAN relaxation of the glass in our DFT code, 6 runs (98 atoms): 189 to 895 s each on 16 vCPUs (AMD EPYC).", "levels of the glass in our DFT code, once with HSE06 and twice with dielectric-dependent PBE0, 6 runs (98 atoms): 251 to 770 s each on 16 vCPUs (AMD EPYC, Intel Xeon).", "melt and quench of the insulator on the channel with PET-MAD, 10 runs (275 atoms): 1,199 to 3,864 s each on 16 vCPUs (AMD EPYC).", "r²SCAN relaxation of the stack in our DFT code, 10 runs (365 atoms): 576 to 1,372 s each on 16 vCPUs (AMD EPYC, Intel Xeon)."]}